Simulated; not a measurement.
{"formula": "SrAg6Zn6", "space_group": "Immm", "property": "electric field gradients and quadrupole couplings", "method": {"name": "r²SCAN", "program": "dft", "known_error": "In our tests on 74 crystals, 83 quadrupole couplings of various elements lay typically 10% from the measured ones, and within 25% four times in five, though small ones can be far off."}, "notes": ["The gradients are for atoms at rest. Vzz is the tensor's principal value of largest size. A coupling is the size of eQVzz/h, for the isotope's tabulated quadrupole moment Q (Stone, IAEA, INDC(NDS)-0833, 2021). A site's number counts its element's sites in the structure's order."], "caution": "Some of these results are doubtful; see the notes after them.", "values": {"sites": {"Sr": {"Vzz_1e21_V_per_m2": -1.78, "asymmetry": 0.76, "isotope": "87Sr", "quadrupole_coupling_size_MHz": 13.1, "highest_NQR_line_MHz": 2.08}, "Ag1": {"Vzz_1e21_V_per_m2": -2.86, "asymmetry": 0.82}, "Ag2": {"Vzz_1e21_V_per_m2": -5.71, "asymmetry": 0.05}, "Ag3": {"Vzz_1e21_V_per_m2": 3.66, "asymmetry": 0.7}, "Zn1": {"Vzz_1e21_V_per_m2": -2.04, "asymmetry": 0.1, "Vzz_axis": "along b", "isotope": "67Zn", "quadrupole_coupling_size_MHz": 6.03, "highest_NQR_line_MHz": 1.8}, "Zn2": {"Vzz_1e21_V_per_m2": -1.1, "asymmetry": 0.87, "Vzz_axis": "at 29° to its shortest bond (to Zn)", "isotope": "67Zn", "quadrupole_coupling_size_MHz": 3.26, "highest_NQR_line_MHz": 0.879}}}, "structure": {"cell": {"a": 5.152, "b": 9.264, "c": 9.376}, "sites": [["Sr", "2a", 0, 0, 0], ["Ag", "4g", 0, 0.3512, 0], ["Ag", "4h", 0, 0.2903, 0.5], ["Ag", "4i", 0, 0, 0.3496], ["Zn", "4j", 0.5, 0, 0.2323], ["Zn", "8k", 0.25, 0.25, 0.25]], "relaxed_in": "r²SCAN", "starting_structure": "a calculated one from the Alexandria database"}, "ground_state": {"method": "r²SCAN", "program": "dft", "energy_above_hull_meV_per_atom": 15, "magnetic_order": "none"}, "notes_on_the_results": {"notes": ["At Zn2, a coarser mesh of k-points changes the gradient by 11%.", "At Sr, Ag1, Ag2 and Ag3, a coarser mesh of k-points may change the gradient by up to a quarter, or by 0.04 × 10²¹ V/m² where it is small.", "Where the asymmetry is near 1, Vzz's sign and axis say little."]}, "run_times": {"this_property": ["r²SCAN single point with electric field gradients, 2 runs (13 atoms): 13 s (384 k-points) and 28 s (1,029 k-points) on 16 vCPUs (AMD EPYC)."]}}